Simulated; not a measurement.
{"formula": "Ba2AgAl7", "space_group": "P-4m2", "property": "Bader charges", "method": {"name": "r²SCAN, with Bader's analysis of the density", "program": "our DFT code", "known_error": "In our tests on over 100 crystals, our DFT code's and VASP's mean charges of an element differed by 0.01 e in the median, and by about 0.3 e at most, in perchlorates, where our DFT code's match a calculation with all the electrons."}, "notes": ["Sites are numbered by element in the order of the structure's list, and are given only where an element's atoms differ by 0.05 e or more.", "A Bader charge is not an oxidation state: in a salt it's usually smaller, and in an alloy it also counts how the atoms share the space.", "Our own script averages the atoms' charges, and gives any maximum of the density on a bond between two like atoms of a non-metal or metalloid to those atoms.", "Electrons between the atoms, as in an electride, count as an atom's unless the density has a maximum there."], "structure": {"cell": {"a": 4.555, "c": 11.385}, "sites": [["Ba", "2g", 0, 0.5, 0.252], ["Ag", "1a", 0, 0, 0], ["Al", "1b", 0.5, 0.5, 0], ["Al", "1c", 0.5, 0.5, 0.5], ["Al", "1d", 0, 0, 0.5], ["Al", "2g", 0, 0.5, 0.6323], ["Al", "2g", 0, 0.5, 0.8731]], "relaxed_in": "r²SCAN", "starting_structure": "a calculated one from the Alexandria database"}, "values": {"mean_charges_e": {"Ba": 1.15, "Ag": -1.11, "Al": -0.17}, "charges_of_unlike_sites_e": {"Al1": 0.01, "Al2": -0.19, "Al3": -0.18, "Al4": -0.46, "Al5": 0.04}, "mean_basin_volumes_Å3": {"Ba": 26.7, "Ag": 27.4, "Al": 22.2}}, "ground_state": {"method": "r²SCAN", "program": "our DFT code", "energy_above_hull_meV_per_atom": 20, "magnetic_order": "none"}, "run_times": {"this_property": ["Our DFT code, r²SCAN single point with Bader charges (10 atoms, 384 k-points): 21 s on 4 vCPUs (AMD EPYC)."]}}